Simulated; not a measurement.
{"series": "N on Se in γ-InSe", "what_changes": "the dopant's concentration, and with it the shape of its ordered array", "about": "These values are gathered from the members' own records, and the series may have further members that aren't given here. A pair of members is compared in the methods that have both. The methods disagree on it if two put it in opposite orders, each by more than any stated margin, and it's otherwise too close to tell if one is within that margin. Signs are counted likewise. A percentage is null where the mean size is within the margin. Agreement between methods doesn't show that they're right.", "quantities": [{"quantity": "the gap between the cell's own filled and empty bands, at the undoped lattice, in eV", "methods_and_checks": ["Plane-wave PAW calculations in VASP 6.6.1 (our patched build) of ordered supercells with the undoped lattice, on r²SCAN's structures (with rVV10 in a layered host), with no spin–orbit coupling. Our own script unfolds their bands onto the host's. It's over the k-points that were run, and counts the dopant's own bands. It's negative where they overlap, and isn't given where the carriers are clearly free or a band is partly filled. "], "members": [{"member": "2% of the Se sites (3.4×10²⁰ cm⁻³)", "note": "It takes the site Se 3a, beside 3 In (in its layer's lower half, along z). Another site or form lies close, and the other methods might prefer it. In r²SCAN, TASK and LAK it has a moment. In r²SCAN, TASK and LAK its carriers are neither clearly free nor clearly bound. In r²SCAN, TASK and LAK a band edge isn't well defined.", "r²SCAN": 0.075, "TASK": 0.089, "LAK": 0.109}, {"member": "3.12% of the Se sites (5.3×10²⁰ cm⁻³)", "note": "It takes the site Se 3a, beside 3 In (in its layer's upper half, along z). Another site or form lies close, and the other methods might prefer it. In r²SCAN, TASK and LAK it has a moment. In r²SCAN, TASK and LAK its carriers are neither clearly free nor clearly bound. In r²SCAN, TASK and LAK a band edge isn't well defined.", "r²SCAN": 0.024, "TASK": 0.005, "LAK": 0.056}, {"member": "6.25% of the Se sites (1.1×10²¹ cm⁻³)", "note": "It takes the site Se 3a, beside 3 In (in its layer's upper half, along z). Another site or form lies close, and the other methods might prefer it. In r²SCAN, TASK and LAK it has a moment. In r²SCAN, TASK and LAK its carriers are neither clearly free nor clearly bound. In r²SCAN, TASK and LAK a band edge isn't well defined.", "r²SCAN": -0.003, "TASK": 0.129, "LAK": 0.052}], "agreement": {"margin": 0.01, "all methods": {"on_each_member's_sign": {"agree": 1, "disagree": 0, "too_close_to_tell": 2}, "on_each_pair's_order": {"agree": 1, "disagree": 2}}, "TASK against r²SCAN": {"on_each_member's_sign": {"agree": 1, "disagree": 0, "too_close_to_tell": 2}, "on_each_pair's_order": {"agree": 1, "disagree": 2}, "mean_difference": 0.0423, "mean_absolute_difference_as_percent_of_the_mean_size": 161.8, "mean_absolute_difference_in_changes_between_members_as_percent_of_their_mean_size": 193.6}, "LAK against r²SCAN": {"on_each_member's_sign": {"agree": 2, "disagree": 0, "too_close_to_tell": 1}, "on_each_pair's_order": {"agree": 2, "disagree": 0, "too_close_to_tell": 1}, "mean_difference": 0.0403, "mean_absolute_difference_as_percent_of_the_mean_size": 118.6, "mean_absolute_difference_in_changes_between_members_as_percent_of_their_mean_size": 29.5}}}, {"quantity": "the lattice's mean linear strain over the dopants' density, in Å³", "methods_and_checks": ["r²SCAN+rVV10 in VASP 6.6.1 (our patched build): the stress of an ordered supercell, relaxed at the undoped lattice, over the host's stiffness. Against measured lattices, for 17 dopants in Si, Ge, diamond, GaAs, GaSb and two oxides, the median error in the strain over the dopants' density was 0.25 Å³, or 9%, with every sign right, which passed our check. In those oxides, Nb's in SrTiO₃ was 1% too large, and Sn's in In₂O₃ 37% too small. It has no layered host."], "members": [{"member": "2% of the Se sites (3.4×10²⁰ cm⁻³)", "note": "It takes the site Se 3a, beside 3 In (in its layer's lower half, along z). Another site or form lies close, and the other methods might prefer it. In r²SCAN, TASK and LAK it has a moment. In r²SCAN, TASK and LAK its carriers are neither clearly free nor clearly bound. In r²SCAN, TASK and LAK a band edge isn't well defined.", "r²SCAN+rVV10": -7.23}, {"member": "3.12% of the Se sites (5.3×10²⁰ cm⁻³)", "note": "It takes the site Se 3a, beside 3 In (in its layer's upper half, along z). Another site or form lies close, and the other methods might prefer it. In r²SCAN, TASK and LAK it has a moment. In r²SCAN, TASK and LAK its carriers are neither clearly free nor clearly bound. In r²SCAN, TASK and LAK a band edge isn't well defined.", "r²SCAN+rVV10": -6.96}, {"member": "6.25% of the Se sites (1.1×10²¹ cm⁻³)", "note": "It takes the site Se 3a, beside 3 In (in its layer's upper half, along z). Another site or form lies close, and the other methods might prefer it. In r²SCAN, TASK and LAK it has a moment. In r²SCAN, TASK and LAK its carriers are neither clearly free nor clearly bound. In r²SCAN, TASK and LAK a band edge isn't well defined.", "r²SCAN+rVV10": -7.16}]}, {"quantity": "the strain across c over the dopants' density, in Å³", "methods_and_checks": ["r²SCAN+rVV10 in VASP 6.6.1 (our patched build): the stress of an ordered supercell, relaxed at the undoped lattice, over the host's stiffness. Against measured lattices, for 17 dopants in Si, Ge, diamond, GaAs, GaSb and two oxides, the median error in the strain over the dopants' density was 0.25 Å³, or 9%, with every sign right, which passed our check. In those oxides, Nb's in SrTiO₃ was 1% too large, and Sn's in In₂O₃ 37% too small. It has no layered host."], "members": [{"member": "2% of the Se sites (3.4×10²⁰ cm⁻³)", "note": "It takes the site Se 3a, beside 3 In (in its layer's lower half, along z). Another site or form lies close, and the other methods might prefer it. In r²SCAN, TASK and LAK it has a moment. In r²SCAN, TASK and LAK its carriers are neither clearly free nor clearly bound. In r²SCAN, TASK and LAK a band edge isn't well defined.", "r²SCAN+rVV10": -6.68}, {"member": "3.12% of the Se sites (5.3×10²⁰ cm⁻³)", "note": "It takes the site Se 3a, beside 3 In (in its layer's upper half, along z). Another site or form lies close, and the other methods might prefer it. In r²SCAN, TASK and LAK it has a moment. In r²SCAN, TASK and LAK its carriers are neither clearly free nor clearly bound. In r²SCAN, TASK and LAK a band edge isn't well defined.", "r²SCAN+rVV10": -6.52}, {"member": "6.25% of the Se sites (1.1×10²¹ cm⁻³)", "note": "It takes the site Se 3a, beside 3 In (in its layer's upper half, along z). Another site or form lies close, and the other methods might prefer it. In r²SCAN, TASK and LAK it has a moment. In r²SCAN, TASK and LAK its carriers are neither clearly free nor clearly bound. In r²SCAN, TASK and LAK a band edge isn't well defined.", "r²SCAN+rVV10": -7.07}]}, {"quantity": "the strain along c over the dopants' density, in Å³", "methods_and_checks": ["r²SCAN+rVV10 in VASP 6.6.1 (our patched build): the stress of an ordered supercell, relaxed at the undoped lattice, over the host's stiffness. Against measured lattices, for 17 dopants in Si, Ge, diamond, GaAs, GaSb and two oxides, the median error in the strain over the dopants' density was 0.25 Å³, or 9%, with every sign right, which passed our check. In those oxides, Nb's in SrTiO₃ was 1% too large, and Sn's in In₂O₃ 37% too small. It has no layered host."], "members": [{"member": "2% of the Se sites (3.4×10²⁰ cm⁻³)", "note": "It takes the site Se 3a, beside 3 In (in its layer's lower half, along z). Another site or form lies close, and the other methods might prefer it. In r²SCAN, TASK and LAK it has a moment. In r²SCAN, TASK and LAK its carriers are neither clearly free nor clearly bound. In r²SCAN, TASK and LAK a band edge isn't well defined.", "r²SCAN+rVV10": -8.32}, {"member": "3.12% of the Se sites (5.3×10²⁰ cm⁻³)", "note": "It takes the site Se 3a, beside 3 In (in its layer's upper half, along z). Another site or form lies close, and the other methods might prefer it. In r²SCAN, TASK and LAK it has a moment. In r²SCAN, TASK and LAK its carriers are neither clearly free nor clearly bound. In r²SCAN, TASK and LAK a band edge isn't well defined.", "r²SCAN+rVV10": -7.84}, {"member": "6.25% of the Se sites (1.1×10²¹ cm⁻³)", "note": "It takes the site Se 3a, beside 3 In (in its layer's upper half, along z). Another site or form lies close, and the other methods might prefer it. In r²SCAN, TASK and LAK it has a moment. In r²SCAN, TASK and LAK its carriers are neither clearly free nor clearly bound. In r²SCAN, TASK and LAK a band edge isn't well defined.", "r²SCAN+rVV10": -7.33}]}]}